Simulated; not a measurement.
{"formula": "Sr3V5O12", "space_group": "I4_1/acd", "property": "relaxed structure and formation energy", "method": {"name": "r²SCAN+U (U = 1 eV on V)", "program": "dft", "known_error": "On oxides and halides with a U in our tests, it missed measured formation enthalpies by 0.03 eV per atom and volumes by 1% on average. Its competing phases and elements may have used any of our builds. Put on one zero, their energies agreed within 0.13 meV per atom in nine of ten, but about one magnetic run in fifty ended in another state."}, "notes": ["A learned potential took the relaxation's first steps, and DFT finished it. No distortion of lower symmetry was looked for, except any that an order of spins or orbitals brings, so the crystal may be unstable against one.", "The hull is built from a list of measured and predicted phases of these elements, in the same method. Most of those were relaxed by a learned potential and then loosely by DFT, which in a few left the potential's cell as it was.", "The energies of the metals with a U, and of O₂, F₂ and Cl₂, each have a shift that is fitted to measured formation enthalpies.", "A label such as Sr1 counts that element's sites, in the structure's order.", "The formation energy is relative to fcc Sr (ferromagnetic in r²SCAN, unlike the real metal; the moments lower that metal by about 8 meV per Sr atom), V's fitted energy and O₂'s fitted energy.", "Our list of phases has no other structure of this formula, so none was compared.", "In our tests on oxides, the gap in r²SCAN with a U missed measured ones by 0.5 eV on average, and was about as often too wide as too narrow.", "r²SCAN+U can choose the wrong magnetic order, or give one to a crystal that really has none.", "With a U, an order of the d orbitals can distort a crystal far more than it really does."], "caution": "Some of these results are doubtful; see the notes after them.", "structure": {"origin_choice": 2, "cell": {"a": 12.717, "c": 12.748}, "sites": [["Sr", "8b", 0, 0.25, 0.125], ["Sr", "16e", 0.1243, 0, 0.25], ["V", "8a", 0, 0.25, 0.375], ["V", "16c", 0, 0, 0], ["V", "16e", 0.3753, 0, 0.25], ["O", "32g", 0.0367, 0.0473, 0.6522], ["O", "32g", 0.0458, 0.1498, 0.9636], ["O", "32g", 0.148, 0.0356, 0.4581]], "relaxed_in": "r²SCAN+U (U = 1 eV on V)", "before_relaxation": {"source": "a calculated one from the Alexandria database", "space_group": "Ia-3d", "cell": {"a": 12.915}, "sites": [["Sr", "24c", 0.125, 0, 0.25], ["V", "16a", 0, 0, 0], ["V", "24d", 0.375, 0, 0.25], ["O", "96h", 0.0351, 0.0448, 0.65]]}}, "values": {"formation_energy_eV_per_atom": -2.81, "energy_above_hull_meV_per_atom": 32, "band_gap_eV": 0.42, "gap_is_direct": true, "least_direct_gap_eV": 0.42, "density_g_per_cm3": 4.57, "volume_Å3_per_atom": 12.88, "magnetic_order": "ferromagnetic", "kind_of_order_is_decided_in_this_method": true, "net_moment_μB_per_formula_unit": 7.0, "dimensions_of_bonding": 3, "is_polar": false, "nearest_neighbours_Å": {"V–O": 1.78, "Sr–O": 2.47}, "neighbours": {"Sr1 and Sr2": "8 O at 2.47 to 2.71 Å", "V1 and V3": "4 O at 1.78 to 1.81 Å [VO₄ tetrahedron, angles 102 to 116°]", "V2": "6 O (2 at 2.01, 2 at 2.04 and 2 at 2.08 Å) [VO₆ octahedron]", "O1 and O2": "2 V (1 at 1.78 to 1.80 and 1 at 2.04 to 2.08 Å) (134 to 135° apart) and 2 Sr at 2.47 to 2.66 Å", "O3": "2 V at 1.81 and 2.01 Å (137° apart) and 2 Sr at 2.48 and 2.71 Å"}, "shortest_distances_of_other_pairs_Å": {"Sr–V": 3.17, "V–V": 3.56, "Sr–Sr": 3.89}, "lowest_mixture_of_other_formulas": [{"formula": "Sr3V2O8", "space_group": "R-3m", "share_of_atoms": 0.585, "formation_energy_eV_per_atom": -3.057, "structure_is_from": "the Materials Project"}, {"formula": "SrV10O15", "space_group": "Cmce", "share_of_atoms": 0.39, "formation_energy_eV_per_atom": -2.541, "structure_is_from": "the Materials Project"}, {"formula": "V2O3", "space_group": "C2/c", "share_of_atoms": 0.025, "formation_energy_eV_per_atom": -2.517, "structure_is_from": "the Materials Project"}], "energy_above_that_mixture_meV_per_atom": 32}, "notes_on_the_results": {"notes": ["The crystal's structure is within 0.1 Å of space group Ia-3d.", "The crystal's relaxation began in space group Ia-3d with 80 atoms in the primitive cell, and didn't keep that symmetry.", "Through its 8 O, each Sr shares edges with 4 Sr and 6 V, and corners with 4 V. Through their 4 O, V1 and V3 each share edges with 2 Sr, and corners with 4 Sr and 4 V (V–O–V 134 to 137°). Through its 6 O, V2 shares edges with 6 Sr, and corners with 6 V (V–O–V 134 to 137°).", "Occupations of the d shells' natural orbitals, out of 1 for each spin, with U = 1 eV on V: V2, majority 0.96, 0.94, 0.33, 0.23 × 2 and minority 0.20, 0.18, 0.09, 0.07 × 2; V1, majority 0.94, 0.34, 0.31 × 2, 0.28 and minority 0.26 × 2, 0.24, 0.21, 0.14; V3, majority 0.90, 0.34, 0.32, 0.30, 0.29 and minority 0.28, 0.26, 0.25, 0.21, 0.15.", "The electrons with a U may settle in several states, and this is the lowest that a search found in this cell. The orbitals with a U have less symmetry than the starting structure, and the atoms were free to follow.", "The band gap is direct, at Γ. Both edges of the gap belong to the majority spin. The valence bands are as high at a point near k = (0, 0, 0.6), to within 0.01 eV. Here k is in the reciprocal axes of the conventional cell."]}, "run_times": {"relaxation_and_ground_state": ["The learned potential PET-OMat, first guess at the structure, which DFT may not use (80 atoms): 12 s on 4 vCPUs (AMD EPYC).", "r²SCAN+U single point (80 atoms, 2×2×2 k-mesh, spin-polarised): 4.3 min on 4 vCPUs (Intel Xeon 6975P-C).", "r²SCAN+U search for the lowest filling of the orbitals, 2 runs (80 atoms, spin-polarised, light settings): 96 s (4 k-points) and 26 min (2×2×2 k-mesh) on 16 vCPUs.", "r²SCAN+U search for the lowest filling of the orbitals (80 atoms, 4 k-points, spin-polarised, light settings): 83 s on one H100 GPU.", "r²SCAN+U single point, 3 runs (80 atoms, 2×2×2 k-mesh, spin-polarised): from 26 s (light settings) to 57 s on 16 vCPUs, summing to 1.9 min.", "r²SCAN+U single point, 5 runs (80 atoms, spin-polarised): from 70 s (2×2×2 k-mesh) to 3.6 min (4×4×4 k-mesh) on 4 vCPUs, summing to 10 min.", "r²SCAN+U single point (80 atoms, 45 k-points, spin-polarised): 5 s on one H100 GPU.", "r²SCAN+U relaxation, 4 runs (80 atoms, spin-polarised): from 1.8 min (45 k-points, 2 steps) to 4.0 min (3×3×3 k-mesh, 9 steps) on 16 vCPUs, summing to 10 min.", "r²SCAN+U single point, 17 runs (light settings): from 17 s (80 atoms, 3×3×3 k-mesh) to 4.6 min (160 atoms, 16 k-points, spin-polarised) on 16 vCPUs (AMD EPYC), summing to 21 min.", "r²SCAN+U single point with band energies (80 atoms, 45 k-points, bands at 38 k-points, spin-polarised): 2.4 min on 16 vCPUs (AMD EPYC).", "r²SCAN+U single point with band energies (80 atoms, 45 k-points, bands at 9 k-points, spin-polarised): 5 s on one H100 GPU.", "Together these used 18 vCPU-hours and 93 s of an H100."]}}